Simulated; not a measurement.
{"material": "NbPd₃ on ZnO(0001)", "family": "contacts to zinc oxide and gallium oxide", "design": {"semiconductor": "ZnO", "face": "(0001)", "contact": "NbPd3"}, "name": "NbPd₃ on ZnO(0001)", "semiconductor": "ZnO", "semiconductor_face": "(0001)", "contact": "NbPd3", "contact_structure": "relaxed from COD 1538101", "contact_space_group": "I4/mmm", "spin": "none, so any magnetic order is left out", "terminating_element": null, "segregated_element": null, "method": "Periodic cells of alternating semiconductor and contact, each with two interfaces and its own orientation of the contact, which takes the strain. The learned potential PET-MAD chose each cell's endings and arrangement. Our DFT code then relaxed all but the semiconductor's middle in r²SCAN (PAW, 480 eV). A barrier joins r²SCAN's Fermi level to the bulk's HSE06 band edges through the electrostatic potential in that middle, with spin–orbit coupling in the valence edge. It is the named face's, and the interface energy is the mean of that face's and the opposite one's. The interface energy is against the bulk semiconductor and the strained contact, whose strain energy is the learned potential's, at the chemical potentials given, which are in the middle of any range that is left free, and against the pure element for any added atoms. That with no reservoir has each cell at the potentials that favour it least, of those that the two crystals allow. A relaxation has settled once its forces are under 0.12 eV/Å and the next step promises under 0.03 eV, or once they are under 0.35 eV/Å and two steps have gained under 0.03 eV.", "check_against_measurements": {"summary": "This method failed its comparison with measurements on such contacts. Against published electron barriers of 28 contacts on ZnO and β-Ga₂O₃, it was 0.57 eV off (root mean square), and 0.28 eV too low on average. The difference between two contacts was 0.75 eV off, which is worse than the 0.25 eV of predicting none, as it makes barriers vary with the metal far more than measured ones do. Compounds and interface energies are unchecked. That comparison came before the search was made to favour stoichiometric faces, and a rerun of most of its cases was still worse than predicting none. The calculated gaps of ZnO and β-Ga₂O₃ are only 2.50 and 4.19 eV, against a measured 3.35 (as quoted in Allen's thesis, University of Canterbury, 2008) and 4.88 (as quoted by Mock et al., Physical Review B 96, 245205, 2017), so hole barriers are probably too low. So these values are this method's, and aren't known to be a real contact's.", "properties": {}}, "notes": ["on this polar face the barrier is rough, as the potential's slope in the semiconductor's middle is followed in a straight line to the face", "every interface is clean and at 0 K; the search lets the outer 3 to 4 Å of each crystal mix, which for a reactive metal can take up most or all of the contact, as that may be only 11 Å thick", "the search is short and can miss the lowest arrangement, and the barriers have no image lowering or band bending", "the k-mesh is shifted to leave out the zone's centre, so states at a band's very edge aren't sampled; a negative barrier means that the Fermi level lies in the band, and its size is rough", "VASP supplied the band edges' small steps from the k-mesh to the true extrema, and the spin–orbit shift", "in choosing the cells, any more or less O than a stoichiometric face has was priced at whichever end of the semiconductor's range of chemical potentials favours it least", "the search could add or remove outer atoms, so the element that meets the contact needn't be the one that usually ends this face"], "caution": "Some of these results are doubtful; see the notes after them.", "electron_barrier_eV": -0.06, "hole_barrier_eV": 2.56, "hse06_band_gap_eV": 2.5, "interface_energy_J_per_m2": 1.3, "interface_energy_with_no_reservoir_J_per_m2": 1.57, "values_are": "means over the cells", "cells_without_a_result": 0, "barrier_standard_error_eV": 0.43, "barrier_standard_error_is": "from these cells' scatter", "chemical_potentials_against_the_elements_eV": {"Zn": -1.64, "O": -1.64, "Nb": -0.89, "Pd": -0.3}, "cells": [{"contact_face": "(001)", "contact_strains_percent": [1.7, -2.2], "area_angstrom2": 45.4, "formula": "Nb9O45Pd33Zn45", "electron_barrier_eV": 0.37, "hole_barrier_eV": 2.13, "interface_energy_J_per_m2": 1.36, "rough_electron_barrier_at_the_opposite_face_eV": 1.09, "k_mesh": [6, 4, 1], "largest_force_eV_per_angstrom": 0.053, "relaxation_settled": true, "thickest_mixed_layer_angstrom": 0.0, "contact_atoms": 42, "contact_atoms_over_3.6_angstrom_from_the_semiconductors": 30, "structure_from_the_learned_potential": {"lattice_angstrom": [[0.0, 5.61, 0.0], [-8.097, -2.805, 0.0], [-2.362, -2.378, 37.717]], "species": ["Pd", "Nb", "Nb", "Nb", "Pd", "Pd", "Pd", "Pd", "Pd", "Pd", "Pd", "Pd", "O", "O", "O", "O", "O", "Zn", "Zn", "Zn", "Zn", "Zn", "O", "O", "O", "O", "O", "Zn", "Zn", "Zn", "Zn", "Zn", "O", "O", "O", "O", "O", "Zn", "Zn", "Zn", "Zn", "Zn", "O", "O", "O", "O", "O", "Zn", "Zn", "Zn", "Zn", "Zn", "O", "O", "O", "O", "O", "Zn", "Zn", "Zn", "Zn", "Zn", "O", "O", "O", "O", "O", "Zn", "Zn", "Zn", "Zn", "Zn", "O", "O", "O", "O", "O", "Zn", "Zn", "Zn", "Zn", "Zn", "O", "O", "O", "O", "O", "Zn", "Zn", "Zn", "Zn", "Zn", "O", "O", "O", "O", "O", "Zn", "Zn", "Zn", "Zn", "Zn", "Pd", "Pd", "Pd", "Pd", "Pd", "Pd", "Pd", "Pd", "Pd", "Nb", "Nb", "Nb", "Pd", "Pd", "Pd", "Pd", "Pd", "Pd", "Pd", "Pd", "Pd", "Nb", "Nb", "Nb", "Pd", "Pd", "Pd", "Pd", "Pd", "Pd"], "cartesian_positions_angstrom": [[-6.326, 1.492, -14.724], [-3.617, 1.466, -14.706], [-6.326, -1.354, -14.704], [-0.927, 4.264, -14.696], [-3.621, 4.237, -14.71], [-0.929, 1.446, -14.699], [-4.987, 0.043, -12.851], [-7.639, -0.014, -12.822], [-4.965, 2.84, -12.821], [-2.317, 0.146, -12.801], [-2.239, 2.95, -12.801], [-7.701, 2.785, -12.809], [-6.488, -0.011, -10.765], [-3.208, 0.006, -10.732], [-1.645, 2.805, -10.69], [-8.082, 2.792, -10.666], [-4.86, 2.792, -10.662], [-4.847, -0.934, -10.147], [-0.015, 1.86, -10.127], [-6.47, 1.831, -10.11], [-1.607, 4.662, -10.093], [-3.248, 1.848, -10.088], [-4.856, -0.927, -8.16], [-0.0, 1.874, -8.143], [-6.475, 1.865, -8.128], [-1.619, 4.676, -8.118], [-3.239, 1.869, -8.114], [-8.092, 2.808, -7.514], [-4.862, 2.815, -7.519], [-6.476, -0.006, -7.513], [-1.617, 2.803, -7.504], [-3.244, -0.004, -7.503], [-6.477, -0.0, -5.533], [-3.24, 0.0, -5.526], [-4.859, 2.809, -5.536], [0.002, 0.002, -5.532], [-1.618, 2.806, -5.526], [0.001, 1.869, -4.909], [-4.86, -0.936, -4.908], [-6.477, 1.87, -4.912], [-1.618, 4.676, -4.91], [-3.241, 1.872, -4.911], [0.0, 1.87, -2.929], [-4.858, -0.935, -2.929], [-6.478, 1.87, -2.929], [-1.619, 4.675, -2.929], [-3.239, 1.87, -2.929], [-6.478, 0.0, -2.296], [-3.239, 0.0, -2.296], [-4.858, 2.805, -2.296], [0.0, 0.0, -2.296], [-1.619, 2.805, -2.296], [-6.478, 0.0, -0.316], [-3.239, 0.0, -0.316], [-4.858, 2.805, -0.316], [0.0, 0.0, -0.316], [-1.619, 2.805, -0.316], [0.0, 1.87, 0.316], [-4.858, -0.935, 0.316], [-6.478, 1.87, 0.316], [-1.619, 4.675, 0.316], [-3.239, 1.87, 0.316], [0.0, 1.87, 2.296], [-4.858, -0.935, 2.296], [-6.478, 1.87, 2.296], [-1.619, 4.675, 2.296], [-3.239, 1.87, 2.296], [-6.478, 0.0, 2.929], [-3.239, 0.0, 2.929], [-4.858, 2.805, 2.929], [0.0, 0.0, 2.929], [-1.619, 2.805, 2.929], [-6.479, -0.001, 4.912], [-3.24, -0.006, 4.916], [-4.864, 2.807, 4.912], [-0.001, -0.001, 4.912], [-1.616, 2.806, 4.912], [0.001, 1.866, 5.53], [-4.865, -0.936, 5.534], [-6.482, 1.866, 5.529], [-1.616, 4.674, 5.533], [-3.241, 1.871, 5.508], [-3.242, 1.875, 7.493], [-6.479, 1.86, 7.517], [-0.002, 1.861, 7.519], [-1.61, 4.676, 7.526], [-4.871, -0.935, 7.527], [-3.242, 0.009, 8.09], [-1.625, 2.794, 8.107], [-4.86, 2.794, 8.111], [-8.082, 2.804, 8.145], [-6.496, 0.0, 8.147], [-3.241, 0.016, 10.08], [-1.644, 2.79, 10.098], [-4.847, 2.791, 10.102], [-8.067, 2.793, 10.141], [-6.512, -0.01, 10.142], [-1.62, 4.673, 10.699], [-4.861, -0.934, 10.703], [-3.248, 1.854, 10.854], [-0.067, 1.858, 10.874], [-6.422, 1.857, 10.895], [-1.927, 3.276, 12.971], [-4.642, 3.279, 12.973], [-4.649, 0.504, 12.976], [-1.919, 0.499, 12.977], [-7.318, -2.298, 13.01], [-7.344, 0.508, 13.011], [-3.286, -0.921, 14.852], [-0.595, 1.891, 14.905], [-5.977, 1.892, 14.909], [-5.981, -0.922, 14.902], [-3.284, 1.89, 14.907], [-0.588, 4.689, 14.906], [-4.631, 0.479, 16.928], [-1.938, 3.292, 16.933], [-7.334, -2.319, 16.933], [-4.63, 3.292, 16.933], [-1.939, 0.482, 16.928], [-7.333, 0.486, 16.936], [-5.986, -0.924, 18.944], [-3.286, 1.883, 18.944], [-0.588, 4.698, 18.944], [-0.588, 1.886, 18.953], [-5.981, 1.886, 18.952], [-3.284, -0.918, 18.956], [-7.333, 0.484, 20.94], [-4.636, 3.284, 20.959], [-1.937, 0.484, 20.965], [-7.334, -2.322, 20.967], [-4.634, 0.479, 20.953], [-1.939, 3.292, 20.947]]}, "structure_relaxed_in_r2scan": {"lattice_angstrom": [[0.0, 5.61, 0.0], [-8.097, -2.805, 0.0], [-2.357, -2.386, 37.693]], "species": ["Pd", "Nb", "Nb", "Nb", "Pd", "Pd", "Pd", "Pd", "Pd", "Pd", "Pd", "Pd", "O", "O", "O", "O", "O", "Zn", "Zn", "Zn", "Zn", "Zn", "O", "O", "O", "O", "O", "Zn", "Zn", "Zn", "Zn", "Zn", "O", "O", "O", "O", "O", "Zn", "Zn", "Zn", "Zn", "Zn", "O", "O", "O", "O", "O", "Zn", "Zn", "Zn", "Zn", "Zn", "O", "O", "O", "O", "O", "Zn", "Zn", "Zn", "Zn", "Zn", "O", "O", "O", "O", "O", "Zn", "Zn", "Zn", "Zn", "Zn", "O", "O", "O", "O", "O", "Zn", "Zn", "Zn", "Zn", "Zn", "O", "O", "O", "O", "O", "Zn", "Zn", "Zn", "Zn", "Zn", "O", "O", "O", "O", "O", "Zn", "Zn", "Zn", "Zn", "Zn", "Pd", "Pd", "Pd", "Pd", "Pd", "Pd", "Pd", "Pd", "Pd", "Nb", "Nb", "Nb", "Pd", "Pd", "Pd", "Pd", "Pd", "Pd", "Pd", "Pd", "Pd", "Nb", "Nb", "Nb", "Pd", "Pd", "Pd", "Pd", "Pd", "Pd"], "cartesian_positions_angstrom": [[-6.331, 1.498, -14.745], [-3.624, 1.483, -14.717], [-6.326, -1.359, -14.717], [-0.929, 4.274, -14.71], [-3.616, 4.242, -14.731], [-0.934, 1.451, -14.733], [-4.989, 0.06, -12.865], [-7.636, 0.017, -12.844], [-4.965, 2.859, -12.835], [-2.327, 0.128, -12.82], [-2.228, 2.93, -12.816], [-7.711, 2.819, -12.827], [-6.479, -0.016, -10.77], [-3.233, 0.008, -10.728], [-1.63, 2.806, -10.687], [-8.088, 2.787, -10.67], [-4.865, 2.787, -10.658], [-4.853, -0.948, -10.129], [-0.003, 1.855, -10.121], [-6.476, 1.826, -10.107], [-1.622, 4.668, -10.098], [-3.242, 1.856, -10.091], [-4.859, -0.932, -8.141], [0.001, 1.871, -8.133], [-6.479, 1.861, -8.119], [-1.623, 4.676, -8.116], [-3.238, 1.868, -8.109], [-8.095, 2.805, -7.514], [-4.862, 2.808, -7.516], [-6.477, -0.006, -7.507], [-1.616, 2.803, -7.507], [-3.244, -0.003, -7.504], [-6.477, -0.002, -5.526], [-3.241, -0.001, -5.523], [-4.859, 2.806, -5.531], [0.0, 0.0, -5.529], [-1.618, 2.805, -5.524], [0.0, 1.869, -4.909], [-4.859, -0.937, -4.908], [-6.477, 1.87, -4.912], [-1.618, 4.675, -4.911], [-3.24, 1.871, -4.912], [0.0, 1.87, -2.929], [-4.858, -0.935, -2.929], [-6.478, 1.87, -2.929], [-1.619, 4.675, -2.929], [-3.239, 1.87, -2.929], [-6.478, 0.0, -2.296], [-3.239, 0.0, -2.296], [-4.858, 2.805, -2.296], [0.0, 0.0, -2.296], [-1.619, 2.805, -2.296], [-6.478, 0.0, -0.316], [-3.239, 0.0, -0.316], [-4.858, 2.805, -0.316], [0.0, 0.0, -0.316], [-1.619, 2.805, -0.316], [0.0, 1.87, 0.316], [-4.858, -0.935, 0.316], [-6.478, 1.87, 0.316], [-1.619, 4.675, 0.316], [-3.239, 1.87, 0.316], [0.0, 1.87, 2.296], [-4.858, -0.935, 2.296], [-6.478, 1.87, 2.296], [-1.619, 4.675, 2.296], [-3.239, 1.87, 2.296], [-6.478, 0.0, 2.929], [-3.239, 0.0, 2.929], [-4.858, 2.805, 2.929], [0.0, 0.0, 2.929], [-1.619, 2.805, 2.929], [-6.481, 0.002, 4.909], [-3.241, -0.005, 4.913], [-4.866, 2.808, 4.908], [-0.0, 0.002, 4.909], [-1.615, 2.808, 4.908], [0.0, 1.868, 5.538], [-4.867, -0.934, 5.539], [-6.482, 1.869, 5.537], [-1.614, 4.676, 5.538], [-3.241, 1.875, 5.509], [-3.244, 1.885, 7.485], [-6.48, 1.867, 7.518], [-0.006, 1.866, 7.52], [-1.607, 4.679, 7.523], [-4.877, -0.93, 7.524], [-3.242, 0.018, 8.092], [-1.629, 2.799, 8.131], [-4.859, 2.8, 8.134], [-8.082, 2.81, 8.168], [-6.5, 0.007, 8.166], [-3.241, 0.024, 10.064], [-1.65, 2.794, 10.114], [-4.848, 2.799, 10.117], [-8.07, 2.795, 10.157], [-6.518, -0.006, 10.153], [-1.631, 4.681, 10.704], [-4.857, -0.921, 10.706], [-3.252, 1.849, 10.895], [-0.072, 1.862, 10.9], [-6.419, 1.859, 10.917], [-1.923, 3.262, 12.967], [-4.641, 3.262, 12.964], [-4.648, 0.506, 12.973], [-1.92, 0.502, 12.973], [-7.323, -2.31, 13.016], [-7.337, 0.496, 13.015], [-3.284, -0.921, 14.844], [-0.585, 1.883, 14.916], [-5.981, 1.886, 14.92], [-5.976, -0.932, 14.9], [-3.284, 1.888, 14.922], [-0.591, 4.683, 14.905], [-4.632, 0.473, 16.919], [-1.937, 3.292, 16.919], [-7.334, -2.325, 16.93], [-4.63, 3.29, 16.912], [-1.94, 0.476, 16.911], [-7.332, 0.479, 16.927], [-5.982, -0.926, 18.918], [-3.284, 1.882, 18.914], [-0.588, 4.695, 18.919], [-0.587, 1.885, 18.944], [-5.982, 1.882, 18.943], [-3.285, -0.922, 18.95], [-7.332, 0.484, 20.908], [-4.639, 3.28, 20.92], [-1.934, 0.484, 20.926], [-7.333, -2.323, 20.934], [-4.629, 0.479, 20.918], [-1.94, 3.288, 20.915]]}}, {"contact_face": "(112)", "contact_strains_percent": [1.7, -0.2], "area_angstrom2": 54.5, "formula": "Nb12O54Pd36Zn53", "electron_barrier_eV": -0.49, "hole_barrier_eV": 2.99, "interface_energy_J_per_m2": 1.23, "rough_electron_barrier_at_the_opposite_face_eV": 0.54, "k_mesh": [6, 4, 1], "largest_force_eV_per_angstrom": 0.071, "relaxation_settled": true, "thickest_mixed_layer_angstrom": 0.0, "contact_atoms": 48, "contact_atoms_over_3.6_angstrom_from_the_semiconductors": 32, "structure_from_the_learned_potential": {"lattice_angstrom": [[0.0, 5.61, 0.0], [-9.716, 0.0, 0.0], [-1.89, 2.065, 37.272]], "species": ["Nb", "Pd", "Pd", "Pd", "Pd", "Nb", "Pd", "Pd", "Pd", "Pd", "Pd", "Pd", "Pd", "Nb", "Pd", "Nb", "O", "O", "O", "O", "O", "Zn", "Zn", "Zn", "Zn", "Zn", "O", "Zn", "O", "O", "O", "O", "O", "O", "Zn", "Zn", "Zn", "Zn", "Zn", "Zn", "O", "O", "O", "O", "O", "O", "Zn", "Zn", "Zn", "Zn", "Zn", "Zn", "O", "O", "O", "O", "O", "O", "Zn", "Zn", "Zn", "Zn", "Zn", "Zn", "O", "O", "O", "O", "O", "O", "Zn", "Zn", "Zn", "Zn", "Zn", "Zn", "O", "O", "O", "O", "O", "O", "Zn", "Zn", "Zn", "Zn", "Zn", "Zn", "O", "O", "O", "O", "O", "O", "Zn", "Zn", "Zn", "Zn", "Zn", "Zn", "Zn", "Zn", "O", "O", "O", "O", "Zn", "Zn", "Zn", "Zn", "O", "O", "O", "O", "O", "Zn", "O", "Zn", "Zn", "O", "O", "Zn", "Zn", "Nb", "Pd", "Nb", "Pd", "Pd", "Pd", "Pd", "Pd", "Pd", "Pd", "Pd", "Nb", "Pd", "Pd", "Pd", "Nb", "Pd", "Pd", "Nb", "Nb", "Pd", "Pd", "Pd", "Pd", "Pd", "Pd", "Nb", "Nb", "Pd", "Pd", "Pd", "Pd"], "cartesian_positions_angstrom": [[-9.674, 2.969, -15.135], [-4.85, 0.184, -15.121], [0.023, 0.2, -15.109], [-2.411, 1.574, -15.152], [-2.407, 4.393, -15.143], [-4.822, 2.991, -15.074], [-7.269, 1.563, -15.071], [-7.304, 4.386, -15.067], [-0.732, 4.385, -12.985], [-0.781, 1.585, -12.951], [-5.644, 4.387, -12.942], [-5.592, 1.591, -12.913], [-3.222, 2.985, -12.918], [-3.264, 0.151, -12.874], [-8.108, 2.943, -12.853], [-8.104, 0.148, -12.491], [-6.758, 5.607, -10.91], [-3.192, 5.642, -10.905], [-9.465, 5.604, -10.84], [-1.591, 2.779, -10.708], [-8.101, 2.771, -10.595], [-4.912, 4.644, -10.278], [-1.502, 4.654, -10.251], [-6.498, 1.841, -10.071], [-0.012, 1.858, -10.1], [-3.229, 1.95, -10.131], [-4.904, 2.747, -10.619], [-8.096, 4.515, -9.852], [-4.868, 4.715, -8.298], [-1.604, 4.704, -8.276], [-0.01, 1.852, -8.126], [-6.48, 1.844, -8.106], [-3.232, 1.875, -8.163], [-8.093, 4.658, -7.97], [-4.853, 2.837, -7.568], [-1.625, 2.836, -7.545], [-3.237, 5.609, -7.572], [-8.105, 2.733, -7.434], [-0.046, 0.004, -7.459], [-6.424, 5.603, -7.454], [-6.459, -0.002, -5.507], [-8.098, 2.795, -5.487], [-3.24, -0.002, -5.597], [-4.851, 2.818, -5.587], [-0.016, 0.001, -5.511], [-1.628, 2.818, -5.572], [-8.097, 4.68, -4.897], [-0.024, 1.878, -4.89], [-4.836, 4.667, -4.894], [-6.453, 1.879, -4.895], [-1.64, 4.672, -4.894], [-3.243, 1.866, -4.92], [-8.097, 4.675, -2.929], [0.0, 1.87, -2.929], [-4.858, 4.675, -2.929], [-6.478, 1.87, -2.929], [-1.619, 4.675, -2.929], [-3.239, 1.87, -2.929], [-6.478, 0.0, -2.296], [-8.097, 2.805, -2.296], [-3.239, 0.0, -2.296], [-4.858, 2.805, -2.296], [0.0, 0.0, -2.296], [-1.619, 2.805, -2.296], [-6.478, 0.0, -0.316], [-8.097, 2.805, -0.316], [-3.239, 0.0, -0.316], [-4.858, 2.805, -0.316], [0.0, 0.0, -0.316], [-1.619, 2.805, -0.316], [-8.097, 4.675, 0.316], [0.0, 1.87, 0.316], [-4.858, 4.675, 0.316], [-6.478, 1.87, 0.316], [-1.619, 4.675, 0.316], [-3.239, 1.87, 0.316], [-8.097, 4.675, 2.296], [0.0, 1.87, 2.296], [-4.858, 4.675, 2.296], [-6.478, 1.87, 2.296], [-1.619, 4.675, 2.296], [-3.239, 1.87, 2.296], [-6.478, 0.0, 2.929], [-8.097, 2.805, 2.929], [-3.239, 0.0, 2.929], [-4.858, 2.805, 2.929], [0.0, 0.0, 2.929], [-1.619, 2.805, 2.929], [-6.482, 0.002, 4.922], [-8.097, 2.812, 4.926], [-3.242, -0.018, 4.961], [-4.874, 2.807, 4.929], [0.004, 0.004, 4.918], [-1.607, 2.808, 4.932], [-8.1, 4.68, 5.52], [0.015, 1.861, 5.521], [-4.893, 4.668, 5.513], [-6.493, 1.861, 5.523], [-1.588, 4.672, 5.511], [-3.242, 1.883, 5.462], [-3.242, 5.598, 7.816], [0.046, 5.624, 8.213], [-3.246, 1.87, 7.477], [-9.687, 1.846, 7.524], [-6.503, 1.853, 7.526], [-8.105, 4.684, 7.51], [-6.527, 0.011, 8.176], [-8.098, 2.824, 8.064], [-1.603, 2.782, 8.057], [-4.877, 2.78, 8.098], [-1.579, 4.695, 7.562], [-4.897, 4.686, 7.565], [-1.623, 2.71, 9.99], [-4.87, 2.693, 10.037], [-8.097, 3.082, 10.101], [-1.453, 4.513, 10.855], [-6.701, 5.581, 10.182], [-5.068, 4.516, 10.884], [-3.225, 1.867, 10.776], [-9.518, 5.599, 10.235], [-3.258, 5.421, 10.924], [-6.396, 1.887, 11.054], [-0.127, 1.92, 11.048], [-8.075, 4.507, 11.282], [-5.852, 3.707, 13.096], [-3.279, 5.189, 13.023], [-0.68, 3.743, 13.062], [-8.11, 2.208, 13.075], [-3.276, 2.453, 13.183], [-5.675, 0.824, 13.178], [-0.934, 0.887, 13.181], [-4.163, 3.696, 15.392], [-8.984, 3.628, 15.397], [-1.696, 5.006, 15.312], [-1.68, 2.252, 15.355], [-4.089, 0.865, 15.371], [-6.578, 5.063, 15.365], [-9.012, 0.828, 15.394], [-6.564, 2.222, 15.368], [-4.983, 2.246, 17.635], [-0.114, 2.24, 17.621], [-0.121, 5.037, 17.623], [-5.024, 5.068, 17.594], [-2.551, 3.648, 17.623], [-7.421, 3.65, 17.652], [-2.541, 0.842, 17.617], [-7.429, 0.838, 17.652], [-3.432, 5.054, 19.859], [-8.303, 5.053, 19.922], [-8.301, 2.244, 19.912], [-3.414, 2.242, 19.898], [-0.997, 0.851, 19.892], [-5.865, 0.847, 19.894], [-0.99, 3.641, 19.89], [-5.863, 3.651, 19.887]]}, "structure_relaxed_in_r2scan": {"lattice_angstrom": [[0.0, 5.61, 0.0], [-9.716, 0.0, 0.0], [-1.88, 2.033, 37.231]], "species": ["Nb", "Pd", "Pd", "Pd", "Pd", "Nb", "Pd", "Pd", "Pd", "Pd", "Pd", "Pd", "Pd", "Nb", "Pd", "Nb", "O", "O", "O", "O", "O", "Zn", "Zn", "Zn", "Zn", "Zn", "O", "Zn", "O", "O", "O", "O", "O", "O", "Zn", "Zn", "Zn", "Zn", "Zn", "Zn", "O", "O", "O", "O", "O", "O", "Zn", "Zn", "Zn", "Zn", "Zn", "Zn", "O", "O", "O", "O", "O", "O", "Zn", "Zn", "Zn", "Zn", "Zn", "Zn", "O", "O", "O", "O", "O", "O", "Zn", "Zn", "Zn", "Zn", "Zn", "Zn", "O", "O", "O", "O", "O", "O", "Zn", "Zn", "Zn", "Zn", "Zn", "Zn", "O", "O", "O", "O", "O", "O", "Zn", "Zn", "Zn", "Zn", "Zn", "Zn", "Zn", "Zn", "O", "O", "O", "O", "Zn", "Zn", "Zn", "Zn", "O", "O", "O", "O", "O", "Zn", "O", "Zn", "Zn", "O", "O", "Zn", "Zn", "Nb", "Pd", "Nb", "Pd", "Pd", "Pd", "Pd", "Pd", "Pd", "Pd", "Pd", "Nb", "Pd", "Pd", "Pd", "Nb", "Pd", "Pd", "Nb", "Nb", "Pd", "Pd", "Pd", "Pd", "Pd", "Pd", "Nb", "Nb", "Pd", "Pd", "Pd", "Pd"], "cartesian_positions_angstrom": [[-9.62, 2.988, -15.103], [-4.846, 0.198, -15.144], [0.021, 0.207, -15.134], [-2.388, 1.58, -15.155], [-2.387, 4.415, -15.142], [-4.772, 2.996, -15.074], [-7.256, 1.566, -15.077], [-7.28, 4.42, -15.069], [-0.741, 4.407, -12.986], [-0.765, 1.607, -12.964], [-5.608, 4.396, -12.955], [-5.574, 1.61, -12.936], [-3.183, 2.985, -12.922], [-3.287, 0.168, -12.834], [-8.09, 2.966, -12.867], [-8.12, 0.148, -12.537], [-6.797, 5.598, -10.918], [-3.155, 5.651, -10.894], [-9.485, 5.584, -10.802], [-1.582, 2.77, -10.611], [-8.092, 2.751, -10.569], [-4.954, 4.634, -10.321], [-1.473, 4.645, -10.238], [-6.518, 1.795, -10.047], [0.002, 1.831, -10.092], [-3.228, 1.959, -10.111], [-4.923, 2.732, -10.427], [-8.108, 4.504, -9.855], [-4.872, 4.735, -8.301], [-1.604, 4.704, -8.242], [-0.003, 1.847, -8.093], [-6.5, 1.83, -8.057], [-3.224, 1.866, -8.118], [-8.093, 4.655, -7.955], [-4.861, 2.841, -7.629], [-1.619, 2.833, -7.556], [-3.243, 5.601, -7.574], [-8.108, 2.74, -7.432], [-0.038, 0.0, -7.459], [-6.426, 5.592, -7.448], [-6.458, -0.008, -5.486], [-8.099, 2.792, -5.467], [-3.241, -0.007, -5.577], [-4.852, 2.818, -5.598], [-0.016, -0.004, -5.494], [-1.627, 2.814, -5.556], [-8.097, 4.677, -4.907], [-0.024, 1.875, -4.903], [-4.836, 4.656, -4.908], [-6.446, 1.879, -4.915], [-1.641, 4.669, -4.906], [-3.249, 1.868, -4.946], [-8.097, 4.675, -2.929], [0.0, 1.87, -2.929], [-4.858, 4.675, -2.929], [-6.478, 1.87, -2.929], [-1.619, 4.675, -2.929], [-3.239, 1.87, -2.929], [-6.478, 0.0, -2.296], [-8.097, 2.805, -2.296], [-3.239, 0.0, -2.296], [-4.858, 2.805, -2.296], [0.0, 0.0, -2.296], [-1.619, 2.805, -2.296], [-6.478, 0.0, -0.316], [-8.097, 2.805, -0.316], [-3.239, 0.0, -0.316], [-4.858, 2.805, -0.316], [0.0, 0.0, -0.316], [-1.619, 2.805, -0.316], [-8.097, 4.675, 0.316], [0.0, 1.87, 0.316], [-4.858, 4.675, 0.316], [-6.478, 1.87, 0.316], [-1.619, 4.675, 0.316], [-3.239, 1.87, 0.316], [-8.097, 4.675, 2.296], [0.0, 1.87, 2.296], [-4.858, 4.675, 2.296], [-6.478, 1.87, 2.296], [-1.619, 4.675, 2.296], [-3.239, 1.87, 2.296], [-6.478, 0.0, 2.929], [-8.097, 2.805, 2.929], [-3.239, 0.0, 2.929], [-4.858, 2.805, 2.929], [0.0, 0.0, 2.929], [-1.619, 2.805, 2.929], [-6.479, 0.014, 4.905], [-8.093, 2.818, 4.904], [-3.242, -0.01, 4.942], [-4.874, 2.818, 4.917], [0.004, 0.013, 4.901], [-1.607, 2.818, 4.918], [-8.097, 4.686, 5.53], [0.02, 1.871, 5.538], [-4.896, 4.679, 5.544], [-6.494, 1.872, 5.55], [-1.584, 4.685, 5.535], [-3.242, 1.894, 5.481], [-3.242, 5.618, 7.854], [0.076, 5.66, 8.259], [-3.244, 1.888, 7.474], [-9.677, 1.883, 7.508], [-6.508, 1.88, 7.525], [-8.098, 4.701, 7.488], [-6.551, 0.041, 8.254], [-8.097, 2.858, 8.135], [-1.595, 2.811, 8.088], [-4.879, 2.8, 8.141], [-1.578, 4.732, 7.551], [-4.9, 4.714, 7.565], [-1.62, 2.766, 9.998], [-4.852, 2.718, 10.057], [-8.091, 3.15, 10.124], [-1.363, 4.589, 10.88], [-6.684, 5.643, 10.209], [-5.127, 4.549, 10.908], [-3.196, 1.936, 10.832], [-9.528, 5.68, 10.212], [-3.286, 5.428, 10.949], [-6.383, 1.901, 11.09], [-0.135, 1.928, 11.064], [-8.067, 4.461, 11.436], [-5.873, 3.66, 13.113], [-3.237, 5.105, 13.005], [-0.779, 3.64, 13.073], [-8.14, 2.168, 13.055], [-3.358, 2.343, 13.243], [-5.706, 0.768, 13.195], [-0.931, 0.797, 13.159], [-4.185, 3.674, 15.392], [-8.994, 3.605, 15.379], [-1.691, 4.976, 15.332], [-1.682, 2.223, 15.318], [-4.101, 0.807, 15.38], [-6.585, 5.036, 15.393], [-9.021, 0.8, 15.387], [-6.569, 2.197, 15.337], [-4.978, 2.218, 17.611], [-0.103, 2.222, 17.611], [-0.113, 5.022, 17.597], [-5.03, 5.038, 17.589], [-2.547, 3.618, 17.595], [-7.421, 3.623, 17.636], [-2.531, 0.82, 17.588], [-7.422, 0.822, 17.636], [-3.415, 5.034, 19.834], [-8.28, 5.033, 19.907], [-8.287, 2.224, 19.881], [-3.394, 2.223, 19.861], [-0.979, 0.825, 19.862], [-5.844, 0.828, 19.863], [-0.976, 3.633, 19.857], [-5.84, 3.632, 19.853]]}}], "notes_on_the_results": {"notes": ["at electron barriers under 0.37 eV the Fermi level is inside r²SCAN's own conduction band, whose electrons may hold the barrier up", "the search could add or remove atoms at the chemical potentials given, as if from a reservoir, and the interface energy includes what that gained; had the two crystals been their only source, with pure elements left over, the same cells would give 1.57 J/m², or less if those elements reacted in turn"]}, "run_times": ["structure search with the learned potential PET-MAD, 2 runs (132 to 155 atoms): 541 to 625 s each on 16 vCPUs (AMD EPYC).", "r²SCAN relaxation in our DFT code, 2 runs (132 to 155 atoms): 180 to 212 s each on 16 vCPUs (AMD EPYC).", "r²SCAN single point in our DFT code (132 atoms): 694 s on 16 vCPUs (AMD EPYC).", "r²SCAN single point in our DFT code (155 atoms): 333 s on 16 vCPUs (AMD EPYC)."]}